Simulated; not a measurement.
{"formula": "CaGd2O4", "space_group": "Pnma", "property": "phonon spectrum", "method": {"name": "harmonic phonons by finite displacements in r²SCAN", "program": "The DFT code for the forces and phonopy 4.13 for the interpolation, with our own scripts for the force constants and sums", "known_error": "In our tests of r²SCAN on magnetic insulators, mostly with a U, the highest optical frequency at Γ, without any longitudinal shift, was typically 1% from the measured one and at worst 35% (17 crystals), and the entropy, which lacks the spins' part, up to 22% too low (4)."}, "notes": ["The force constants are from frozen waves at 8 distinct wavevectors, on a superlattice that is at least 6 Å across.", "The LO–TO splitting is from Born charges and ε∞ found by perturbation theory with PBEsol, on the crystal as relaxed in PBEsol, so the longitudinal modes and the highest frequency are less sure than the rest.", "On a superlattice under 10 Å across the displacements may be off by 5% or more, since it has few of the long waves on which they rest.", "The sums over the modes are given whether or not the crystal survives to each temperature, and leave out anharmonicity, thermal expansion and the spins' part.", "An instability between the calculated wavevectors could be missed, as could a weak one to a uniform strain.", "The Debye temperature is that of a Debye spectrum with the same mean frequency, and can lie far from the usual one, which rests on the sound waves.", "The dispersion's lines are in the reciprocal axes of the conventional cell, and run from Γ up to the wave that doubles the primitive cell. A point with * is interpolated, which is least sure for the lowest branches, and can make a real mode imaginary. At ζ = 0 the longitudinal modes have their shift for that direction. On a superlattice under 10 Å across, a low mode with * can be off by half or more, as one was in our test of HfVGe.", "Wavevectors q are in the reciprocal axes of the conventional cell.", "The remaining notes are on the crystal's structure and ground state.", "The gap in r²SCAN is typically 20 to 30% too narrow, by our tests.", "r²SCAN can choose the wrong magnetic order, or give one to a crystal that really has none."], "structure": {"cell": {"a": 9.758, "b": 3.44, "c": 11.807}, "sites": [["Ca", "4c", 0.2537, 0.25, 0.1467], ["Gd", "4c", 0.0646, 0.25, 0.8828], ["Gd", "4c", 0.0984, 0.25, 0.3919], ["O", "4c", 0.0182, 0.25, 0.2101], ["O", "4c", 0.0661, 0.25, 0.5868], ["O", "4c", 0.2728, 0.25, 0.8055], ["O", "4c", 0.3519, 0.25, 0.5109]], "relaxed_in": "r²SCAN", "starting_structure": "a calculated one from the Alexandria database"}, "values": {"has_imaginary_modes": false, "highest_frequency_cm-1": 623, "optical_frequencies_at_gamma_cm-1": [57, 58, 60, 68, 76, 77, 77, 79, 84, 86, 89, 92, 94, 104, 105, 106, 112, 119, 120, 123, 130, 142, 149, 150, 160, 173, 176, 177, 197, 208, 214, 215, 220, 223, 224, 234, 237, 240, 245, 245, 245, 250, 251, 251, 255, 267, 270, 272, 275, 278, 292, 302, 306, 316, 326, 327, 335, 336, 347, 367, 383, 413, 421, 422, 435, 436, 451, 456, 457, 458, 459, 460, 470, 472, 516, 541, 563, 590, 597, 608, 620], "frequencies_at_zone_boundary_cm-1": {"q = (0, 0, 1/2)": [38, 38, 40, 40, 66, 66, 72, 72, 76, 76, 80, 80, 88, 88, 89, 89, 94, 94, 106, 106, 116, 116, 139, 139, 145, 145, 157, 157, 173, 173, 189, 189, 211, 211, 224, 224, 225, 225, 238, 238, 240, 240, 244, 244, 250, 250, 259, 259, 271, 271, 276, 276, 304, 304, 304, 304, 327, 327, 335, 335, 356, 356, 392, 392, 419, 419, 436, 436, 457, 457, 460, 460, 461, 461, 464, 464, 511, 511, 560, 560, 600, 600, 623, 623], "q = (1/2, 0, 0)": [42, 42, 43, 43, 67, 67, 70, 70, 76, 76, 80, 80, 89, 89, 99, 99, 100, 100, 105, 105, 114, 114, 134, 134, 146, 146, 153, 153, 182, 182, 187, 187, 201, 201, 220, 220, 223, 223, 232, 232, 240, 240, 249, 249, 252, 252, 266, 266, 274, 274, 285, 285, 304, 304, 323, 323, 327, 327, 331, 331, 339, 339, 379, 379, 422, 422, 424, 424, 451, 451, 458, 458, 460, 460, 472, 472, 531, 531, 566, 566, 596, 596, 613, 613], "q = (1/2, 0, 1/2)": [56, 56, 57, 57, 59, 59, 61, 61, 77, 77, 77, 77, 84, 84, 94, 94, 104, 104, 113, 113, 118, 118, 130, 130, 142, 142, 149, 149, 179, 179, 191, 191, 202, 202, 221, 221, 224, 224, 236, 236, 236, 236, 253, 253, 257, 257, 266, 266, 272, 272, 275, 275, 303, 303, 321, 321, 326, 326, 327, 327, 346, 346, 389, 389, 414, 414, 424, 424, 458, 458, 460, 460, 460, 460, 465, 465, 530, 530, 558, 558, 605, 605, 611, 611], "q = (0, 1/2, 1/2)": [74, 74, 84, 84, 94, 94, 101, 101, 112, 112, 115, 115, 121, 121, 122, 122, 130, 130, 152, 152, 175, 175, 186, 186, 190, 190, 191, 191, 197, 197, 201, 201, 207, 207, 224, 224, 227, 227, 232, 232, 247, 247, 251, 251, 272, 272, 283, 283, 298, 298, 302, 302, 337, 337, 340, 340, 350, 350, 352, 352, 377, 377, 385, 385, 396, 396, 396, 396, 413, 413, 416, 416, 421, 421, 473, 473, 533, 533, 539, 539, 553, 553, 577, 577], "q = (0, 1/2, 0)": [76, 76, 85, 85, 93, 93, 101, 101, 110, 110, 115, 115, 121, 121, 126, 126, 128, 128, 155, 155, 177, 177, 178, 178, 190, 190, 192, 192, 198, 198, 206, 206, 209, 209, 210, 210, 232, 232, 238, 238, 242, 242, 253, 253, 274, 274, 288, 288, 299, 299, 300, 300, 330, 330, 334, 334, 356, 356, 363, 363, 364, 364, 386, 386, 392, 392, 404, 404, 413, 413, 418, 418, 420, 420, 473, 473, 533, 533, 539, 539, 553, 553, 577, 577], "q = (1/2, 1/2, 0)": [79, 79, 79, 79, 93, 93, 93, 93, 112, 112, 112, 112, 124, 124, 124, 124, 147, 147, 147, 147, 176, 176, 176, 176, 190, 190, 190, 190, 199, 199, 199, 199, 217, 217, 217, 217, 234, 234, 234, 234, 247, 247, 247, 247, 285, 285, 285, 285, 298, 298, 298, 298, 327, 327, 327, 327, 363, 363, 363, 363, 376, 376, 376, 376, 393, 393, 393, 393, 418, 418, 418, 418, 444, 444, 444, 444, 536, 536, 536, 536, 567, 567, 567, 567], "q = (1/2, 1/2, 1/2)": [81, 81, 81, 81, 91, 91, 91, 91, 115, 115, 115, 115, 123, 123, 123, 123, 144, 144, 144, 144, 177, 177, 177, 177, 187, 187, 187, 187, 200, 200, 200, 200, 219, 219, 219, 219, 234, 234, 234, 234, 247, 247, 247, 247, 281, 281, 281, 281, 302, 302, 302, 302, 332, 332, 332, 332, 355, 355, 355, 355, 380, 380, 380, 380, 394, 394, 394, 394, 418, 418, 418, 418, 444, 444, 444, 444, 536, 536, 536, 536, 568, 568, 568, 568]}, "dispersion_cm-1": {"(ζ, 0, 0)": {"ζ = 0": [0, 0, 0, 58, 60, 61, 68, 77, 77, 77, 79, 84, 86, 89, 92, 94, 104, 106, 106, 112, 119, 120, 123, 130, 143, 149, 150, 173, 173, 176, 177, 197, 208, 215, 220, 223, 224, 224, 237, 240, 240, 245, 245, 250, 251, 251, 255, 267, 270, 272, 275, 278, 289, 302, 306, 316, 326, 327, 335, 336, 344, 367, 376, 383, 413, 421, 422, 436, 451, 456, 457, 458, 459, 460, 470, 472, 513, 541, 553, 563, 593, 597, 608, 620], "ζ = 1/4*": [22, 24, 36, 56, 59, 67, 70, 72, 72, 75, 83, 84, 91, 91, 93, 94, 100, 103, 108, 109, 118, 119, 123, 133, 138, 149, 153, 169, 173, 175, 185, 198, 203, 204, 221, 223, 223, 223, 233, 236, 239, 242, 248, 249, 252, 253, 261, 264, 272, 274, 277, 292, 293, 302, 305, 320, 326, 327, 333, 339, 342, 352, 379, 381, 418, 420, 422, 433, 450, 454, 457, 458, 459, 460, 471, 472, 519, 539, 559, 565, 594, 597, 609, 617], "ζ = 1/2": [42, 42, 43, 43, 67, 67, 70, 70, 76, 76, 80, 80, 89, 89, 99, 99, 100, 100, 105, 105, 114, 114, 134, 134, 146, 146, 153, 153, 182, 182, 187, 187, 201, 201, 220, 220, 223, 223, 232, 232, 240, 240, 249, 249, 252, 252, 266, 266, 274, 274, 285, 285, 304, 304, 323, 323, 327, 327, 331, 331, 339, 339, 379, 379, 422, 422, 424, 424, 451, 451, 458, 458, 460, 460, 472, 472, 531, 531, 566, 566, 596, 596, 613, 613]}, "(0, ζ, 0)": {"ζ = 0": [0, 0, 0, 57, 58, 60, 68, 77, 77, 79, 81, 84, 86, 89, 92, 94, 105, 106, 110, 112, 119, 120, 123, 130, 142, 149, 150, 160, 173, 176, 177, 197, 208, 214, 215, 220, 223, 234, 235, 237, 245, 245, 245, 250, 251, 251, 255, 267, 270, 272, 275, 278, 292, 302, 304, 316, 326, 327, 335, 336, 347, 367, 383, 413, 413, 421, 422, 435, 436, 451, 456, 457, 458, 459, 470, 472, 516, 541, 561, 563, 590, 597, 608, 620], "ζ = 1/4*": [61, 63, 69, 69, 75, 76, 84, 88, 97, 106, 108, 114, 119, 122, 133, 135, 136, 141, 143, 145, 155, 159, 163, 163, 164, 167, 168, 169, 178, 184, 184, 187, 200, 205, 214, 214, 223, 224, 234, 235, 237, 240, 242, 260, 273, 275, 292, 296, 297, 306, 311, 319, 320, 321, 324, 327, 330, 342, 350, 351, 351, 363, 377, 385, 402, 407, 414, 416, 429, 429, 432, 435, 440, 444, 460, 463, 527, 546, 554, 558, 564, 564, 569, 570], "ζ = 1/2": [76, 76, 85, 85, 93, 93, 101, 101, 110, 110, 115, 115, 121, 121, 126, 126, 128, 128, 155, 155, 177, 177, 178, 178, 190, 190, 192, 192, 198, 198, 206, 206, 209, 209, 210, 210, 232, 232, 238, 238, 242, 242, 253, 253, 274, 274, 288, 288, 299, 299, 300, 300, 330, 330, 334, 334, 356, 356, 363, 363, 364, 364, 386, 386, 392, 392, 404, 404, 413, 413, 418, 418, 420, 420, 473, 473, 533, 533, 539, 539, 553, 553, 577, 577]}, "(0, 0, ζ)": {"ζ = 0": [0, 0, 0, 57, 58, 60, 68, 77, 77, 79, 79, 84, 86, 89, 92, 95, 104, 105, 106, 112, 119, 120, 129, 130, 142, 149, 150, 160, 173, 176, 177, 208, 209, 214, 216, 220, 223, 224, 234, 240, 243, 245, 245, 245, 250, 251, 255, 255, 267, 272, 275, 278, 292, 302, 306, 316, 326, 327, 334, 335, 347, 367, 383, 413, 418, 421, 422, 435, 451, 456, 457, 458, 459, 460, 470, 472, 498, 516, 555, 563, 590, 608, 619, 620], "ζ = 1/4*": [20, 21, 36, 53, 55, 61, 68, 75, 76, 83, 83, 84, 85, 86, 88, 92, 99, 101, 108, 111, 112, 119, 136, 136, 139, 148, 153, 162, 171, 177, 180, 200, 210, 213, 222, 222, 224, 224, 235, 238, 241, 241, 244, 248, 250, 251, 255, 257, 268, 273, 274, 277, 296, 302, 305, 312, 326, 327, 334, 335, 350, 363, 385, 403, 419, 420, 430, 436, 454, 457, 458, 458, 459, 460, 468, 470, 503, 515, 557, 562, 593, 605, 621, 621], "ζ = 1/2": [38, 38, 40, 40, 66, 66, 72, 72, 76, 76, 80, 80, 88, 88, 89, 89, 94, 94, 106, 106, 116, 116, 139, 139, 145, 145, 157, 157, 173, 173, 189, 189, 211, 211, 224, 224, 225, 225, 238, 238, 240, 240, 244, 244, 250, 250, 259, 259, 271, 271, 276, 276, 304, 304, 304, 304, 327, 327, 335, 335, 356, 356, 392, 392, 419, 419, 436, 436, 457, 457, 460, 460, 461, 461, 464, 464, 511, 511, 560, 560, 600, 600, 623, 623]}}, "density_of_states": {"bin_width_cm-1": 40, "percent_of_modes": [0, 6, 12, 10, 9, 11, 8, 8, 8, 5, 8, 5, 0, 5, 4, 1]}, "mean_frequency_cm-1": 273, "mean_frequency_by_element_cm-1": {"Ca": 187, "Gd": 141, "O": 360}, "debye_temperature_of_the_mean_frequency_K": 523, "widest_gap_cm-1": 23, "branch_groups": [{"branches": 76, "range_cm-1": [0, 475], "kinetic_energy_percent": {"O": 53, "Gd": 31, "Ca": 16}}, {"branches": 8, "range_cm-1": [498, 623], "kinetic_energy_percent": {"O": 96}}], "zero_point_energy_meV_per_atom": 50.7, "vibrational_free_energy_meV_per_atom": {"50 K": 50, "100 K": 48, "200 K": 36, "298 K": 15, "600 K": -89, "1000 K": -284}, "vibrational_entropy_J_per_K_mol_atoms": {"50 K": 1.9, "100 K": 6.8, "200 K": 16.6, "298 K": 24.5, "600 K": 40.4, "1000 K": 52.8}, "isochoric_heat_capacity_J_per_K_mol_atoms": {"50 K": 4.2, "100 K": 10.4, "200 K": 17.9, "298 K": 21.1, "600 K": 23.9, "1000 K": 24.5}, "isochoric_specific_heat_at_298_K_J_per_g_K": 0.353, "mean_on_site_force_constant_N_per_m": {"Ca": 97, "Gd": 241, "O": 136}, "rms_displacement_along_one_axis_at_298_K_Å": {"Ca": 0.098, "Gd": 0.069, "O": 0.088}, "rms_displacement_along_one_axis_at_0_K_Å": {"Ca": 0.052, "Gd": 0.031, "O": 0.059}, "rms_displacement_by_axis_at_298_K_Å": {"Ca": {"a": 0.093, "b": 0.108, "c": 0.091}, "Gd": {"a": 0.074, "b": 0.061, "c": 0.073}, "O": {"a": 0.093, "b": 0.082, "c": 0.088}}}, "ground_state": {"method": "r²SCAN", "program": "dft", "energy_above_hull_meV_per_atom": 75, "magnetic_order": "antiferromagnetic"}, "notes_on_the_results": {"notes": ["The optical frequencies at Γ are without the shift of the longitudinal modes, which takes none above the highest.", "The zone's boundary is listed only where a wave doubles the cell. The softest mode there has 78% of its kinetic energy on Gd and 13% on O, and moves the atoms mostly along a.", "The forces are those of its calculated antiferromagnetic order at 0 K."]}, "run_times": {"this_property": ["r²SCAN single point (28 atoms, 32 k-points, spin-polarised): 80 s on 4 vCPUs (AMD EPYC).", "r²SCAN single point, 114 runs (spin-polarised): from 30 s (28 atoms, 32 k-points) to 1.7 min (56 atoms, 16 k-points) on 16 vCPUs (AMD EPYC), summing to 2.0 h.", "PBEsol single point (28 atoms, 24 k-points, spin-polarised): 43 s on 4 vCPUs (AMD EPYC).", "PBEsol single point (28 atoms, 96 k-points, spin-polarised): 23 s on 16 vCPUs (AMD EPYC).", "PBEsol relaxation (28 atoms, 24 k-points, spin-polarised, 7 steps): 29 s on 16 vCPUs (AMD EPYC).", "PBEsol single point with band energies, 2 runs (28 atoms, 96 k-points, spin-polarised): 42 s (bands at 14 k-points) and 53 s (bands at 52 k-points) on 16 vCPUs (AMD EPYC).", "PBEsol DFPT permittivity and Born charges with their ground state (28 atoms, 24 k-points, further k-points of its own for the field's response, spin-polarised): 73 s on 16 vCPUs (AMD EPYC).", "phonopy, phonon spectrum and thermal properties from given force constants (28 atoms): 6 s on 4 vCPUs (AMD EPYC).", "phonopy, phonon density of states from given force constants (28 atoms): 3 s on 4 vCPUs (AMD EPYC).", "phonopy, phonon dispersion from given force constants (28 atoms): 2 s on 4 vCPUs (AMD EPYC).", "Together these used 33 vCPU-hours."]}}